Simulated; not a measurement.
{"title": "The residual resistivity of W (bcc) with Zn on sites of W, 12.0 for each 100 of all its sites", "composition, at.%": {"W": 88.0, "Zn": 12.0}, "the perfect crystal": "W (bcc), Im-3m (229)", "series": ["The residual resistivity of W (bcc) with Zn on sites of W", "The residual resistivity of W (bcc) with defects, about 12 for each 100 of all the crystal's sites", "The residual resistivity of metals with Zn on sites of the host, about 12 for each 100 of all the crystal's sites"], "method": "The Kubo–Greenwood formula, summed by our own script on the levels and velocities of plane-wave PAW DFT in VASP 6.6.1, in r²SCAN, PBEsol and LDA, all on structures that PBEsol relaxed at 400 eV on 2×2×2 k-points. Each method has one self-consistent run on each cell, on 8 other inequivalent k-points, at 400 eV, with a Gaussian smearing of 0.1 eV and the PBE PAW datasets Zn and W. The runs have no spin, and no moments were tried. A periodic cell conducts perfectly by itself, so each one's conductivity, as a mean over directions, was summed with an added scattering rate η of 0.1 to 0.5 eV (a Lorentzian's half width), and fitted to 1/(ρ + aη) + cη. The result is the cells' mean ρ, and the extrapolation is our own. The atoms are at rest, so it leaves out phonons, as well as grain boundaries, surfaces, spin–orbit coupling and localisation beyond the cell.", "structures found by": "Three supercells of different shapes each had 200 W sites. In each, 24 random W atoms were replaced by Zn. Each cell was shaken and relaxed on the learned potential PET-MAD, and PBEsol then relaxed its atoms and its cell. The disorder is frozen in, and wasn't annealed. We didn't calculate whether the crystal would hold so much, or would hold it in this form, so a real film may instead have other defects, clusters or a second phase.", "our tests": "We compared about 680 of our results with about 3 defects for each 100 sites, in PBEsol, with the dilute limit by another method and program, which they needn't match exactly. In hosts with ample carriers, about 530 defects with no spin gave a median of 0.99 times that limit, with four fifths between 0.78 and 1.22 times, and all between 0.3 and 2.5. Another 70 weak scatterers, whose limit is under 5 µΩ·cm, gave 0.8 to 2.3 times, and 34 that were run with spin 0.2 to 1.9. In semimetals and other hosts with few carriers, 46 gave 0.1 to 3.3 times. That leaves out the cases that we call unresolved and ten whose guests lay in another place, and no larger amount was compared. The functionals share these errors, so their spread is no bound on them.", "lab check": "This method narrowly passed its lab check on crystals. r²SCAN (or PBEsol, for three with moments) was off by a factor of 1.32 on average, where our limit for passing is 1.35, against the measured residual resistivities of 21 crystals with 2 to 26% of vacancies or solutes. It gave 0.6 to 1.3 times the measured value, but 3.5 times for one nitride whose perfect crystal is unstable. It put in the right order all ten pairs that differ only in amount, and whose measured values differ by over 20%. None had interstitials or exchanged atoms, and none was of NiAl, TiN, Ru, Mo, Rh or Ir.", "doubts": ["Spin–orbit coupling, which these values lack, raised the resistivity of a lone defect of their sort by 35% in our other runs."], "results": {"r²SCAN": {"the residual resistivity, in µΩ·cm": 90.1, "the same from each cell alone, µΩ·cm": [94.7, 88.0, 87.6], "the same from η of 0.2 to 0.6 eV, µΩ·cm": 94.9, "the same for the perfect crystal, which should give zero, µΩ·cm": 0.1, "states at the Fermi level, per eV and atom": 0.46, "the perfect crystal's states there": 0.4}, "PBEsol": {"the residual resistivity, in µΩ·cm": 83.1, "the same from each cell alone, µΩ·cm": [87.3, 82.1, 80.0], "the same from η of 0.2 to 0.6 eV, µΩ·cm": 87.6, "the same for the perfect crystal, which should give zero, µΩ·cm": 0.1, "states at the Fermi level, per eV and atom": 0.5, "the perfect crystal's states there": 0.44}, "LDA": {"the residual resistivity, in µΩ·cm": 79.9, "the same from each cell alone, µΩ·cm": [84.8, 78.3, 76.8], "the same from η of 0.2 to 0.6 eV, µΩ·cm": 83.9, "the same for the perfect crystal, which should give zero, µΩ·cm": 0.1, "states at the Fermi level, per eV and atom": 0.51, "the perfect crystal's states there": 0.45}}, "the methods' range, as % of their mean": 12, "the resistivity over the number of defects for each 100 of all the sites, µΩ·cm": {"r²SCAN": 7.5, "PBEsol": 6.9, "LDA": 6.7}, "each element's rough share of the states at the Fermi level within the atoms' spheres, in r²SCAN, %": {"W": 97, "Zn": 3}, "the relaxed cells, in PBEsol": {"density, g/cm³": 18.4, "the perfect crystal's density, g/cm³": 19.7, "swelling over the perfect crystal with as many sites, % by volume (unsure by 0.5 points or more)": -1.3, "the largest principal strain of any cell against the perfect crystal, at equal volumes, % (unsure by up to 2 points)": 0.2, "rms move of the atoms from their sites, Å": 0.04, "shortest and typical distance from an atom of the first element to the nearest of the second, Å": {"Zn–Zn": [2.62, 2.93], "Zn–W": [2.67, 2.71], "W–W": [2.63, 2.67]}}, "the first cell": {"vectors, Å": [[-3.122, -6.256, -12.54], [3.126, -12.51, 6.268], [-14.074, -1.562, 4.708]], "atoms, Å": [["Zn", -1.51, -14.06, -7.81], ["Zn", -12.52, -12.51, -6.22], ["Zn", -12.52, -18.78, 0.05], ["Zn", -9.39, -15.64, -3.07], ["Zn", -14.04, -14.1, -1.61], ["Zn", -9.39, -9.41, -6.29], ["Zn", -15.62, -9.35, -3.08], ["Zn", 0.03, -12.52, -3.15], ["Zn", -6.26, -15.63, 3.14], ["Zn", 0.03, -12.49, 0.02], ["Zn", -14.09, -7.84, -1.58], ["Zn", -12.59, -9.38, -0.06], ["Zn", -3.08, -6.27, -3.15], ["Zn", -3.11, -12.51, 3.16], ["Zn", -12.51, -9.41, 3.19], ["Zn", -10.92, -10.91, 4.72], ["Zn", -3.09, -6.26, 0.02], ["Zn", -6.27, -12.54, 6.24], ["Zn", -9.47, -6.27, 3.07], ["Zn", -6.2, -6.25, 3.12], ["Zn", -1.59, -1.56, -1.57], ["Zn", -9.38, -12.48, 9.36], ["Zn", -6.27, -9.31, 6.19], ["Zn", -1.62, -7.82, 4.69], ["W", -9.42, -18.74, -3.16], ["W", -7.85, -17.2, -4.71], ["W", -6.31, -15.65, -6.24], ["W", -6.28, -18.78, -3.15], ["W", -4.69, -17.2, -4.7], ["W", -3.11, -15.63, -6.27], ["W", -1.52, -17.2, -4.7], ["W", -14.06, -14.09, -4.67], ["W", -14.06, -17.19, -1.54], ["W", -12.47, -15.72, -3.15], ["W", -10.91, -14.07, -4.68], ["W", -9.42, -12.52, -6.31], ["W", -7.78, -10.94, -7.82], ["W", -6.25, -9.38, -9.4], ["W", -4.69, -7.81, -11.01], ["W", -10.94, -17.23, -1.53], ["W", -7.82, -14.06, -4.68], ["W", -6.27, -12.49, -6.26], ["W", -4.69, -10.98, -7.83], ["W", -3.12, -9.39, -9.41], ["W", -7.82, -17.23, -1.56], ["W", -6.3, -15.64, -3.12], ["W", -4.7, -14.07, -4.73], ["W", -3.13, -12.51, -6.26], ["W", -1.58, -10.94, -7.86], ["W", -4.7, -17.19, -1.57], ["W", -3.14, -15.63, -3.14], ["W", -1.58, -14.08, -4.75], ["W", -0.02, -15.57, -3.12], ["W", -15.63, -9.34, -6.23], ["W", -14.07, -7.84, -7.83], ["W", -14.07, -10.93, -4.68], ["W", -12.46, -9.44, -6.26], ["W", -10.97, -7.83, -7.85], ["W", -12.49, -12.53, -3.2], ["W", -10.94, -10.95, -4.66], ["W", -7.8, -7.8, -7.85], ["W", -6.26, -6.25, -9.41], ["W", -12.49, -15.7, 0.0], ["W", -11.0, -14.06, -1.54], ["W", -9.37, -12.54, -3.14], ["W", -7.8, -10.96, -4.68], ["W", -6.29, -9.37, -6.27], ["W", -4.65, -7.84, -7.85], ["W", -3.14, -6.25, -9.38], ["W", -10.93, -17.19, 1.58], ["W", -9.38, -15.64, -0.04], ["W", -7.8, -14.06, -1.54], ["W", -6.24, -12.51, -3.13], ["W", -4.68, -10.95, -4.7], ["W", -3.14, -9.38, -6.26], ["W", -7.83, -17.21, 1.56], ["W", -6.25, -15.65, 0.04], ["W", -4.69, -14.07, -1.58], ["W", -3.1, -12.5, -3.12], ["W", -1.57, -10.98, -4.73], ["W", -3.12, -15.63, 0.0], ["W", -1.58, -14.07, -1.56], ["W", 0.01, -15.59, 0.0], ["W", -14.04, -7.83, -4.67], ["W", -12.55, -6.28, -6.27], ["W", -14.07, -11.03, -1.58], ["W", -12.52, -9.41, -3.11], ["W", -10.95, -7.82, -4.69], ["W", -9.4, -6.3, -6.27], ["W", -12.48, -12.46, -0.01], ["W", -10.95, -10.95, -1.56], ["W", -9.38, -9.38, -3.16], ["W", -7.82, -7.82, -4.68], ["W", -6.25, -6.25, -6.27], ["W", -4.69, -4.69, -7.84], ["W", -12.48, -15.64, 3.15], ["W", -11.0, -14.08, 1.57], ["W", -9.38, -12.51, 0.01], ["W", -7.82, -10.94, -1.55], ["W", -6.25, -9.38, -3.12], ["W", -4.69, -7.83, -4.72], ["W", -3.12, -6.22, -6.21], ["W", -9.35, -15.62, 3.12], ["W", -7.85, -14.05, 1.56], ["W", -6.24, -12.5, 0.02], ["W", -4.68, -10.95, -1.57], ["W", -3.11, -9.35, -3.13], ["W", -1.53, -7.88, -4.72], ["W", -4.7, -14.07, 1.54], ["W", -3.1, -12.49, 0.04], ["W", -1.57, -10.94, -1.58], ["W", 0.0, -9.46, -3.12], ["W", -1.56, -14.09, 1.57], ["W", 1.57, -14.08, 1.61], ["W", -15.65, -6.26, -3.19], ["W", -12.51, -6.26, -3.13], ["W", -10.96, -7.81, -1.57], ["W", -9.36, -6.23, -3.12], ["W", -7.8, -4.71, -4.71], ["W", -12.47, -12.47, 3.12], ["W", -10.92, -10.95, 1.58], ["W", -9.4, -9.38, -0.01], ["W", -7.83, -7.81, -1.56], ["W", -6.21, -6.24, -3.12], ["W", -4.69, -4.69, -4.71], ["W", -10.98, -14.06, 4.71], ["W", -9.38, -12.49, 3.13], ["W", -7.81, -10.93, 1.58], ["W", -6.26, -9.38, 0.01], ["W", -4.68, -7.83, -1.57], ["W", -1.54, -4.69, -4.73], ["W", -9.39, -15.63, 6.26], ["W", -7.87, -14.07, 4.69], ["W", -6.22, -12.52, 3.17], ["W", -4.7, -10.93, 1.57], ["W", -3.11, -9.34, -0.01], ["W", -1.47, -7.84, -1.56], ["W", -4.66, -14.1, 4.72], ["W", -1.56, -10.92, 1.56], ["W", 0.02, -9.45, 0.02], ["W", -1.5, -14.07, 4.72], ["W", -0.06, -12.5, 3.09], ["W", -12.47, -12.48, 6.3], ["W", -14.07, -4.71, -1.56], ["W", -14.13, -7.81, 1.55], ["W", -12.51, -6.27, 0.01], ["W", -10.96, -4.7, -1.55], ["W", -11.01, -7.85, 1.53], ["W", -9.37, -6.24, 0.05], ["W", -7.81, -4.71, -1.56], ["W", -6.29, -3.1, -3.13], ["W", -9.4, -9.31, 3.12], ["W", -7.82, -7.84, 1.56], ["W", -6.22, -6.26, 0.04], ["W", -4.69, -4.68, -1.56], ["W", -3.15, -3.18, -3.14], ["W", -10.97, -14.08, 7.81], ["W", -9.31, -12.51, 6.32], ["W", -7.88, -10.91, 4.67], ["W", -6.27, -9.34, 3.19], ["W", -4.68, -7.85, 1.57], ["W", -1.52, -4.64, -1.57], ["W", -7.82, -14.1, 7.85], ["W", -4.69, -10.92, 4.69], ["W", -3.14, -9.44, 3.12], ["W", -1.53, -7.82, 1.62], ["W", -0.04, -6.26, 0.01], ["W", -3.17, -12.51, 6.24], ["W", -1.54, -10.89, 4.72], ["W", 0.0, -9.39, 3.15], ["W", -0.03, -12.5, 6.27], ["W", 1.61, -10.93, 4.7], ["W", -14.07, -4.7, 1.57], ["W", -12.47, -6.28, 3.14], ["W", -10.98, -4.68, 1.56], ["W", -9.38, -3.09, -0.04], ["W", -12.51, -9.36, 6.29], ["W", -10.97, -7.83, 4.74], ["W", -7.82, -4.67, 1.55], ["W", -6.26, -3.13, 0.01], ["W", -10.94, -10.91, 7.79], ["W", -9.32, -9.31, 6.26], ["W", -7.87, -7.75, 4.65], ["W", -4.69, -4.66, 1.56], ["W", -3.13, -3.17, 0.01], ["W", -7.78, -10.89, 7.8], ["W", -4.61, -7.8, 4.71], ["W", -3.17, -6.24, 3.08], ["W", -1.53, -4.67, 1.59], ["W", 0.02, -3.14, 0.01], ["W", 0.01, -6.26, 3.15], ["W", -12.55, -3.1, 3.14], ["W", -12.45, -6.24, 6.28], ["W", -10.95, -4.68, 4.71], ["W", -9.4, -3.16, 3.12], ["W", -7.82, -1.57, 1.59], ["W", -7.87, -4.74, 4.66], ["W", -6.26, -3.17, 3.18], ["W", -4.69, -1.55, 1.57], ["W", 0.0, -18.75, -6.26]]}, "run_times": ["relaxations with the learned potential PET-MAD, and not DFT, 4 runs (200 atoms): 24 to 44 s each on 4 vCPUs (AMD EPYC).", "PBEsol relaxation, in VASP, 4 runs (200 atoms): 775 to 3,224 s each on 32 vCPUs (AMD EPYC, Intel Xeon).", "r²SCAN single point with optical matrix elements, in VASP, 6 runs (200 atoms): 2,029 to 5,543 s each on 32 vCPUs (AMD EPYC, Intel Xeon).", "PBEsol single point with optical matrix elements, in VASP, 6 runs (200 atoms): 1,462 to 3,177 s each on 32 vCPUs (AMD EPYC, Intel Xeon).", "LDA single point with optical matrix elements, in VASP, 6 runs (200 atoms): 1,051 to 2,502 s each on 32 vCPUs (AMD EPYC, Intel Xeon)."]}